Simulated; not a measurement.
{"formula": "Ca2OTe", "space_group": "P4/nmm", "property": "Seebeck coefficient against doping and temperature", "of": {"carriers": "electrons"}, "method": {"name": "Boltzmann equation at a constant relaxation time, on r²SCAN's bands with spin–orbit coupling", "program": "The DFT code and BoltzTraP2 26.3.1", "known_error": "In our only tests with gaps over 1 eV in r²SCAN, on three oxides and TiCoSb, whose gaps reach 2.2 eV, it fell short of all 14 measured coefficients, typically by a third. Our checks add no k-points between the lines that a note describes, so a value can occasionally be off by several times what they show, above all where many bands cross near an edge, as in a supercell."}, "notes": ["Each mass is that of one parabolic band with as many electrons and the same conductivity or Seebeck coefficient.", "The values without an axis are for grains of all orientations side by side.", "While one sign of carrier conducts, the coefficient depends on how the relaxation time changes with energy, and not on its length. The second set of values has scattering in proportion to the density of states, which in doped crystals missed measurements by more, nearly always falling short, and sometimes had the wrong sign.", "The highest power factor is sought among the dopings of 10¹⁷ to 10²¹ per cm³ that give the coefficient the carriers' own sign, and leave the Fermi level within 0.5 eV of the gap.", "Doping only moves the Fermi level in the static crystal's bands, which is crude at 10²¹ per cm³. Phonon drag and polarons are left out, and whether the crystal can be so doped or so heated isn't calculated.", "The remaining notes are on the crystal's structure and ground state.", "The gap in r²SCAN is typically 20 to 30% too narrow, by our tests.", "With spin–orbit coupling a gap in r²SCAN is usually too narrow, so it needn't be nearer the real one than the gap without."], "caution": "Some of these results are doubtful; see the notes after them.", "values": {"net_doping_per_cm3": [1e+18, 1e+19, 1e+20, 1e+21], "seebeck_coefficient_microvolt_per_K": {"300 K": [-391, -201, -64, null], "600 K": [-482, -287, -116, null], "900 K": [-535, -338, -156, null]}, "seebeck_coefficient_with_scattering_by_density_of_states_microvolt_per_K": {"300 K": [-344, -159, -35, null], "600 K": [-431, -238, -79, null], "900 K": [-484, -289, -115, null]}, "seebeck_coefficient_by_axis_microvolt_per_K": {"a": {"300 K": [-391, -202, -66, null], "600 K": [-484, -289, -119, null], "900 K": [-538, -341, -158, null]}, "c": {"300 K": [-388, -198, -49, null], "600 K": [-466, -269, -84, null], "900 K": [-504, -306, -114, null]}}, "conductivity_over_relaxation_time_1e18_per_ohm_m_s": {"300 K": [0.076, 0.76, 7.0, null], "600 K": [0.073, 0.72, 6.8, null], "900 K": [0.069, 0.69, 6.5, null]}, "conductivity_over_relaxation_time_by_axis_1e18_per_ohm_m_s": {"a": {"300 K": [0.1, 1.0, 9.6, null], "600 K": [0.1, 0.99, 9.4, null], "900 K": [0.096, 0.95, 9.1, null]}, "c": {"300 K": [0.021, 0.21, 1.7, null], "600 K": [0.019, 0.18, 1.5, null], "900 K": [0.016, 0.15, 1.3, null]}}, "fermi_level_above_the_conduction_band_bottom_eV": {"300 K": [-0.05, 0.02, 0.16, null], "600 K": [-0.16, -0.03, 0.15, null], "900 K": [-0.29, -0.11, 0.12, null]}, "conductivity_mass_in_electron_masses": {"300 K": [0.37, 0.37, 0.4, null], "600 K": [0.39, 0.39, 0.42, null], "900 K": [0.41, 0.41, 0.43, null]}, "seebeck_mass_in_electron_masses": {"300 K": [0.45, 0.45, 0.47, null], "600 K": [0.46, 0.46, 0.47, null], "900 K": [0.46, 0.46, 0.46, null]}, "highest_power_factor_over_relaxation_time_1e10_W_per_m_K2_s": {"300 K": 3.4, "600 K": 9.4, "900 K": 16}, "doping_at_that_power_factor_per_cm3": {"300 K": 3e+19, "600 K": 7e+19, "900 K": 1e+20}, "seebeck_coefficient_at_that_power_factor_microvolt_per_K": {"300 K": -133, "600 K": -138, "900 K": -150}, "gap_of_these_bands_eV": 2.12}, "structure": {"origin_choice": 2, "cell": {"a": 4.505, "c": 9.035}, "sites": [["Ca", "2a", 0.75, 0.25, 0], ["Ca", "2c", 0.25, 0.25, 0.3246], ["O", "2c", 0.25, 0.25, 0.0776], ["Te", "2c", 0.25, 0.25, 0.6859]], "relaxed_in": "r²SCAN", "starting_structure": "a guess, made by putting other elements into another crystal's structure, and relaxing or resizing it with learned potentials"}, "ground_state": {"method": "r²SCAN", "program": "dft", "energy_above_hull_meV_per_atom": 26, "magnetic_order": "none"}, "notes_on_the_results": {"notes": ["The bands have a gap of 2.12 eV, against a gap of 2.29 eV without spin–orbit coupling.", "Within 0.3 eV of their bottom, the conduction bands have minima at Γ (one valley).", "The sums count the calculated bands' states within 1.2 eV of the band edges, with BoltzTraP2's limit on the Fermi function's argument (fd._FD_XMAX) set to 60. For the second set, our script finds the mean squared velocity at each energy in bins of 0.005 meV, on up to eight randomly shifted k-meshes.", "BoltzTraP2 interpolated the bands from 273 k-points that symmetry leaves distinct, and misses further points near the edges by about 1 meV. The crystal's lattice planes lie up to 9.0 Å apart, so each k-point near a band edge was put on a line of 12 across the zone, at right angles to those planes. As a check, the sums were repeated with lines of half as many, and with a Fourier series that is smoother from one line to the next, each time with other random shifts. That changes the given tables of Seebeck coefficients and conductivities by 1% or less, with a coefficient's size taken as at least 86 μV/K and at most 500.", "A null Seebeck coefficient at one doping is where the Fermi level would lie over 0.5 eV beyond the gap, which wasn't calculated."]}, "run_times": {"this_property": ["r²SCAN+SOC single point with band energies, 3 runs (8 atoms, 75 k-points): from 8 s (bands at 30 k-points) to 14 s (bands at 60 k-points) on 16 vCPUs, summing to 32 s.", "r²SCAN+SOC single point with band energies (8 atoms, 75 k-points, bands at 169 k-points): 3.4 min on 4 vCPUs (Intel Xeon).", "BoltzTraP2, band interpolation and Boltzmann transport, 3 runs (8 atoms, 7 bands): from 9 s to 12 s (both of those: 273 irreducible k-points) on 4 vCPUs (AMD EPYC), summing to 31 s.", "BoltzTraP2, band interpolation and search for valleys (8 atoms, 7 bands, 110 irreducible k-points): 3 s on 4 vCPUs (AMD EPYC).", "Together these used 24 vCPU-minutes."]}}